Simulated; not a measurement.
{"formula": "BiMg2InO6", "space_group": "R3", "property": "lattice thermal conductivity", "of": {"temperature_K": 600}, "method": {"name": "the phonons' Boltzmann equation with three-phonon, four-phonon and isotope scattering, and wave-like tunnelling between branches, on forces from r²SCAN", "program": "The DFT code, phono3py 4.13 and FourPhonon 1.3, with our own scripts for the force constants", "known_error": "In our test of r²SCAN near 300 K on 44 crystals that are bonded in three dimensions, it lay typically 13% above single crystals' measured values and 50% above polycrystals', and one in ten was off by a factor of 2."}, "notes": ["The crystal is taken as perfectly ordered, and any mixing of its elements on one kind of site, as in a solid solution, would usually lower the conductivity, and greatly if their masses differ widely.", "The conductivity is a mean over directions, for the perfect lattice as it is at 0 K, whether or not that survives to this temperature.", "The force constants were fitted to the forces in 142 randomly displaced supercells, with Born charges found by perturbation theory with r²SCAN.", "The strongest bonds set the cubic forces' share, which says little of a loosely held atom.", "The carriers' medians are weighted by the heat that each mode carries, and that of the free path needn't be the product of the other two. These medians follow whichever modes still carry the heat, so more scattering can raise them.", "Branches are counted from the lowest at each wavevector.", "The phonons' mesh has 1,089 wavevectors, and a listed mode's share of the heat is that of all its equivalent wavevectors together. The modes nearest Γ also stand for the longer waves that the mesh misses, so their shares, and those of the lowest frequencies, depend on the mesh.", "Tunnelling between branches is in the conductivity, and is left out of the shares of the heat and of the medians.", "Wavevectors q are in the reciprocal axes of the conventional cell.", "The vibrations are calculated without spin–orbit coupling, which can shift them with such heavy atoms.", "The remaining notes are on the crystal's structure and ground state.", "The gap of an oxide of Zn, Cd, In or tetravalent Sn in r²SCAN is often half the real one."], "structure": {"cell": {"a": 5.339, "c": 14.292}, "sites": [["Bi", "3a", 0, 0, 0], ["Mg", "3a", 0, 0, 0.2075], ["Mg", "3a", 0, 0, 0.7063], ["In", "3a", 0, 0, 0.4935], ["O", "9b", 0.0332, 0.3615, 0.2709], ["O", "9b", 0.0457, 0.6826, 0.7693]], "relaxed_in": "r²SCAN", "starting_structure": "a calculated one from the Alexandria database"}, "values": {"conductivity_W_per_m_K": 4.8, "conductivity_by_axis_W_per_m_K": {"a": 4.8, "b": 4.8, "c": 5.0}, "isotopically_pure_conductivity_W_per_m_K": 4.8, "conductivity_in_100_nm_grains_W_per_m_K": 3.3, "frequency_below_which_heat_is_carried_in_100_nm_grains_cm-1": {"50%": 77, "90%": 142}, "percent_of_heat_by_the_lowest_three_branches_in_100_nm_grains": 88, "lattice_thermal_diffusivity_mm2_per_s": 1.5, "isochoric_heat_capacity_MJ_per_m3_K": 3.28, "heat_carriers": {"median_free_path_nm": 32, "median_speed_km_per_s": 3.2, "median_lifetime_ps": 9.5, "percent_of_heat_capacity_that_carries_half_the_heat": 0.54}, "frequency_below_which_heat_is_carried_cm-1": {"50%": 63, "90%": 114}, "percent_of_heat_by_frequency_cm-1": {"0 to 40": 19, "40 to 60": 25, "60 to 80": 22, "80 to 100": 18, "100 to 120": 8, "120 to 140": 1, "140 to 160": 2, "over 160": 5}, "percent_of_heat_by_branch": {"1": 27, "2": 33, "3": 33, "4": 1, "5": 1, "6": 1, "7 to 30": 4}, "modes_that_carry_the_most_heat": [{"branch": 3, "at": "q = (1/11, 0, 0)", "equivalent_wavevectors": 6, "frequency_cm-1": 41, "speed_km_per_s": 6.1, "lifetime_ps": 30, "percent_of_heat": 7.8}, {"branch": 3, "at": "q = (0, 0, 1/3)", "equivalent_wavevectors": 2, "frequency_cm-1": 46, "speed_km_per_s": 5.6, "lifetime_ps": 48, "percent_of_heat": 4.9}, {"branch": 2, "at": "q = (1/11, 0, 1/3)", "equivalent_wavevectors": 6, "frequency_cm-1": 35, "speed_km_per_s": 3.3, "lifetime_ps": 54, "percent_of_heat": 4.2}, {"branch": 2, "at": "q = (1/11, 0, 0)", "equivalent_wavevectors": 6, "frequency_cm-1": 23, "speed_km_per_s": 3.4, "lifetime_ps": 41, "percent_of_heat": 3.5}, {"branch": 1, "at": "q = (0, 1/11, 1/3)", "equivalent_wavevectors": 6, "frequency_cm-1": 34, "speed_km_per_s": 3.3, "lifetime_ps": 38, "percent_of_heat": 3.0}, {"branch": 1, "at": "q = (1/11, 0, 0)", "equivalent_wavevectors": 6, "frequency_cm-1": 22, "speed_km_per_s": 3.4, "lifetime_ps": 33, "percent_of_heat": 2.7}, {"branch": 3, "at": "q = (1/11, 1/11, 0)", "equivalent_wavevectors": 6, "frequency_cm-1": 70, "speed_km_per_s": 5.6, "lifetime_ps": 14, "percent_of_heat": 2.5}, {"branch": 3, "at": "q = (1/11, 0, 1/3)", "equivalent_wavevectors": 6, "frequency_cm-1": 60, "speed_km_per_s": 5.5, "lifetime_ps": 11, "percent_of_heat": 2.5}], "heat_capacity_weighted_anharmonic_linewidth_percent_of_frequency": 3.0, "cubic_forces_at_classical_thermal_displacements_percent_of_harmonic": 22, "four_phonon_percent_of_heat_carrying_phonons_scattering": 6, "tunnelling_percent_of_conductivity": 8}, "ground_state": {"method": "r²SCAN", "program": "dft", "energy_above_hull_meV_per_atom": 0, "magnetic_order": "none"}, "notes_on_the_results": {"notes": ["The conductivity would be 6% higher without four-phonon scattering, and unchanged in the relaxation-time approximation.", "Our own correction for the longest sound waves, which phono3py's mesh samples poorly, gives 14% of the conductivity.", "The grains' walls are taken to scatter every phonon. The conductivity in grains includes 0.40 W/(m K) of tunnelling, which was calculated again with the walls' scattering added to the modes' widths.", "Tunnelling isn't calculated again for the mean values without four-phonon scattering and with one isotope of each element, but is held at 0.40 W/(m K).", "By the fitted force constants, the lowest optical mode at Γ is 157 cm⁻¹, moving the atoms mostly along c, with 57% of its kinetic energy on In, 28% on Bi and 12% on Mg; and the lowest mode of the waves that double the cell, at q = (0, 1/2, 1), is 95 cm⁻¹, with 57% of its kinetic energy on Bi, 28% on In and 11% on O. A mode can be low because its atoms are heavy, so these shares needn't show which atom is held most loosely.", "A separate calculation of its harmonic spectrum, by frozen waves, found no imaginary mode at its own wavevectors."]}, "run_times": {"this_property": ["Drawing of randomly displaced supercells: 2 s on 4 vCPUs (AMD EPYC).", "r²SCAN single point, 46 runs: from 6 s (50 atoms, 12 k-points) to 16 s (50 atoms, 3×3×3 k-mesh) on 16 vCPUs, summing to 7.3 min.", "r²SCAN single point, 100 runs: from 14 s (30 atoms, 18 k-points) to 26 s (40 atoms, 12 k-points) on 4 vCPUs (AMD EPYC), summing to 33 min.", "r²SCAN DFPT permittivity and Born charges with their ground state (10 atoms, 5×5×5 k-mesh, further k-points of its own for the field's response): 20 s on 16 vCPUs (AMD EPYC).", "phono3py and FourPhonon, phonon Boltzmann transport with three-phonon scattering and randomly sampled four-phonon processes, after a fit of force constants to given forces (10 atoms, 1,089 three-phonon q-points): 4.0 min on 16 vCPUs (AMD EPYC).", "Together these used 5.3 vCPU-hours."]}}